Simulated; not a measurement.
{"material": "amorphous Ca₀.₇Be₀.₃O₁ on GaN", "family": "amorphous insulators on GaN and silicon carbide", "design": {"channel": "GaN", "host": "Ca", "guest": "Be", "share": 0.3, "nitrogen": 0}, "what": "one periodic stack of amorphous Ca₀.₇Be₀.₃O₁ and GaN(0001), with two interfaces", "formula": "Be19Ca44Ga120H18N120O72", "method": "Quenched from the melt with the learned potential PET-MAD, and partly relaxed in r²SCAN with the channel's inner planes held. The barriers use this stack's line-up, HSE06 edges for the channel, and dielectric-dependent PBE0 edges for the vibrating glass. The channel is two mirrored halves, whose backs are capped with hydrogen and face each other across a gap.", "check_against_measurements": {"summary": "Barriers for holes were compared with 18 photoemission values from three groups, mostly of simple oxides on GaN. A change of insulator within one group's values was 0.63 eV off, against 1.03 eV for predicting no change, but among the metal oxides alone it was hardly better than predicting no change. Barriers for electrons failed the same check (1.6 eV off, no better than no change), and oxynitrides, the interface's own dipole and the other properties are unchecked.", "properties": {"barrier for holes": {"bar": "missed, with an error in a change of 0.63 eV, where 0.5 was allowed and predicting no change gives 1.03", "least_change_taken_as_resolved": "0.65 eV"}}, "failed": {"barrier for electrons": "an error in a change of 1.63 eV, against a bar of 0.50 and 1.60 for predicting no change"}}, "known_limit": "Against 12 measured cases on GaN and SiC, ten of this method's conduction edges were within about 0.8 eV, as often high as low. MgO's was about 3 eV too low, and that of an oxide of Al and Ti 1.5 eV too high. So a change in the barrier for electrons between insulators was no better than predicting none.", "caveats": ["By our own rule, a cell is partly crystallised if its cations' strongest Bragg peak is over half a perfect crystal's. Glassy ones have 0.15 to 0.4 of it, and some lie between.", "The hybrid's gaps of these glasses can miss those of real films by about 2 eV either way. Silica's is 9.9 eV against a measured 8.9 (Afanas'ev and Stesmans, 2000), and MgO's barriers on GaN are 2.3 eV for holes and 0.1 for electrons, against a measured 1.2 and 2.8 (Supardan and colleagues, 2019)."], "quench_ps": 13.8, "partly_crystallised": false, "strongest_bragg_peak_of_the_cations": 0.234, "barriers_ev": {"electrons": 1.499, "holes": 0.77}, "r2scan_gap_at_one_k_point_ev": 2.288, "largest_force_left_ev_angstrom": 0.158, "structure_from_learned_potential": {"lattice_angstrom": [[9.567, 5.524, 0.0], [-9.567, 5.524, 0.0], [0.0, 0.0, 50.36]], "sites_fractional": [["Ga", 0.0033, 0.4999, 0.5572], ["Ga", 0.1635, 0.8329, 0.5574], ["Ga", 0.0021, 0.0023, 0.5567], ["Ga", 0.1692, 0.3317, 0.5566], ["Ga", 0.3339, 0.6662, 0.5573], ["Ga", 0.3435, 0.1702, 0.5598], ["Ga", 0.5042, 0.5017, 0.5574], ["Ga", 0.6701, 0.831, 0.5556], ["Ga", 0.5006, 0.9965, 0.5577], ["Ga", 0.671, 0.342, 0.5566], ["Ga", 0.8328, 0.6671, 0.555], ["Ga", 0.8335, 0.1673, 0.5572], ["N", 0.169, 0.6681, 0.545], ["N", 0.3346, 0.9986, 0.5457], ["N", 0.172, 0.1662, 0.5453], ["N", 0.3345, 0.4998, 0.5451], ["N", 0.5019, 0.8316, 0.544], ["N", 0.5019, 0.336, 0.5439], ["N", 0.6674, 0.6661, 0.5429], ["N", 0.8346, 0.0016, 0.5448], ["N", 0.6664, 0.1674, 0.5454], ["N", 0.8411, 0.5052, 0.5436], ["N", 0.0002, 0.8358, 0.5434], ["N", 0.0013, 0.3316, 0.544], ["Ga", 0.1669, 0.6669, 0.5058], ["Ga", 0.3336, 0.0003, 0.5064], ["Ga", 0.1681, 0.1666, 0.5061], ["Ga", 0.3338, 0.5002, 0.5058], ["Ga", 0.4999, 0.8332, 0.5055], ["Ga", 0.4998, 0.3334, 0.5057], ["Ga", 0.6663, 0.6661, 0.5048], ["Ga", 0.8337, 0.0004, 0.5055], ["Ga", 0.6665, 0.1667, 0.506], ["Ga", 0.8345, 0.5005, 0.5052], ["Ga", 0.0002, 0.8337, 0.5051], ["Ga", 0.0001, 0.3332, 0.5055], ["N", 0.0, 0.5, 0.4929], ["N", 0.1667, 0.8333, 0.4929], ["N", 0.0, 0.0, 0.4929], ["N", 0.1667, 0.3333, 0.4929], ["N", 0.3333, 0.6667, 0.4929], ["N", 0.3333, 0.1667, 0.4929], ["N", 0.5, 0.5, 0.4929], ["N", 0.6667, 0.8333, 0.4929], ["N", 0.5, 0.0, 0.4929], ["N", 0.6667, 0.3333, 0.4929], ["N", 0.8333, 0.6667, 0.4929], ["N", 0.8333, 0.1667, 0.4929], ["Ga", 0.0, 0.5, 0.454], ["Ga", 0.1667, 0.8333, 0.454], ["Ga", 0.0, 0.0, 0.454], ["Ga", 0.1667, 0.3333, 0.454], ["Ga", 0.3333, 0.6667, 0.454], ["Ga", 0.3333, 0.1667, 0.454], ["Ga", 0.5, 0.5, 0.454], ["Ga", 0.6667, 0.8333, 0.454], ["Ga", 0.5, 0.0, 0.454], ["Ga", 0.6667, 0.3333, 0.454], ["Ga", 0.8333, 0.6667, 0.454], ["Ga", 0.8333, 0.1667, 0.454], ["N", 0.1667, 0.6667, 0.4413], ["N", 0.3333, 1.0, 0.4413], ["N", 0.1667, 0.1667, 0.4413], ["N", 0.3333, 0.5, 0.4413], ["N", 0.5, 0.8333, 0.4413], ["N", 0.5, 0.3333, 0.4413], ["N", 0.6667, 0.6667, 0.4413], ["N", 0.8333, 1.0, 0.4413], ["N", 0.6667, 0.1667, 0.4413], ["N", 0.8333, 0.5, 0.4413], ["N", 0.0, 0.8333, 0.4413], ["N", 1.0, 0.3333, 0.4413], ["Ga", 0.1667, 0.6667, 0.4024], ["Ga", 0.3333, 1.0, 0.4024], ["Ga", 0.1667, 0.1667, 0.4024], ["Ga", 0.3333, 0.5, 0.4024], ["Ga", 0.5, 0.8333, 0.4024], ["Ga", 0.5, 0.3333, 0.4024], ["Ga", 0.6667, 0.6667, 0.4024], ["Ga", 0.8333, 1.0, 0.4024], ["Ga", 0.6667, 0.1667, 0.4024], ["Ga", 0.8333, 0.5, 0.4024], ["Ga", 0.0, 0.8333, 0.4024], ["Ga", 1.0, 0.3333, 0.4024], ["N", 0.0, 0.5, 0.3897], ["N", 0.1667, 0.8333, 0.3897], ["N", 0.0, 0.0, 0.3897], ["N", 0.1667, 0.3333, 0.3897], ["N", 0.3333, 0.6667, 0.3897], ["N", 0.3333, 0.1667, 0.3897], ["N", 0.5, 0.5, 0.3897], ["N", 0.6667, 0.8333, 0.3897], ["N", 0.5, 0.0, 0.3897], ["N", 0.6667, 0.3333, 0.3897], ["N", 0.8333, 0.6667, 0.3897], ["N", 0.8333, 0.1667, 0.3897], ["Ga", 0.0, 0.5, 0.3509], ["Ga", 0.1667, 0.8333, 0.3509], ["Ga", 0.0, 0.0, 0.3509], ["Ga", 0.1667, 0.3333, 0.3509], ["Ga", 0.3333, 0.6667, 0.3509], ["Ga", 0.3333, 0.1667, 0.3509], ["Ga", 0.5, 0.5, 0.3509], ["Ga", 0.6667, 0.8333, 0.3509], ["Ga", 0.5, 0.0, 0.3509], ["Ga", 0.6667, 0.3333, 0.3509], ["Ga", 0.8333, 0.6667, 0.3509], ["Ga", 0.8333, 0.1667, 0.3509], ["N", 0.1667, 0.6667, 0.3381], ["N", 0.3333, 1.0, 0.3381], ["N", 0.1667, 0.1667, 0.3381], ["N", 0.3333, 0.5, 0.3381], ["N", 0.5, 0.8333, 0.3381], ["N", 0.5, 0.3333, 0.3381], ["N", 0.6667, 0.6667, 0.3381], ["N", 0.8333, 1.0, 0.3381], ["N", 0.6667, 0.1667, 0.3381], ["N", 0.8333, 0.5, 0.3381], ["N", 0.0, 0.8333, 0.3381], ["N", 1.0, 0.3333, 0.3381], ["H", 0.3333, 1.0, 0.3179], ["H", 0.1667, 0.1667, 0.3179], ["H", 0.3333, 0.5, 0.3179], ["H", 0.5, 0.8333, 0.3179], ["H", 0.6667, 0.6667, 0.3179], ["H", 0.6667, 0.1667, 0.3179], ["H", 0.8333, 0.5, 0.3179], ["H", 0.0, 0.8333, 0.3179], ["H", 1.0, 0.3333, 0.3179], ["Ga", 0.9971, 0.4936, 0.9992], ["Ga", 0.1694, 0.8312, 0.9995], ["Ga", 0.0022, 0.0041, 0.9977], ["Ga", 0.1652, 0.3289, 0.0003], ["Ga", 0.3367, 0.6661, 0.0012], ["Ga", 0.3252, 0.1577, 0.0016], ["Ga", 0.4992, 0.491, 0.9988], ["Ga", 0.6609, 0.8281, 0.0], ["Ga", 0.502, 0.0055, 0.9996], ["Ga", 0.6676, 0.332, 0.0035], ["Ga", 0.8388, 0.6656, 0.9985], ["Ga", 0.8262, 0.1628, 0.9999], ["N", 0.1657, 0.6609, 0.0122], ["N", 0.3319, 0.9944, 0.0133], ["N", 0.1621, 0.1643, 0.014], ["N", 0.3346, 0.498, 0.012], ["N", 0.4986, 0.8348, 0.0127], ["N", 0.4952, 0.3267, 0.0134], ["N", 0.667, 0.6621, 0.0114], ["N", 0.8309, 0.9955, 0.0112], ["N", 0.666, 0.1641, 0.0149], ["N", 0.8381, 0.5019, 0.0133], ["N", 0.0034, 0.8364, 0.0111], ["N", 0.9973, 0.3291, 0.0121], ["Ga", 0.1662, 0.6659, 0.0513], ["Ga", 0.3335, 0.9991, 0.0517], ["Ga", 0.1655, 0.1659, 0.052], ["Ga", 0.3338, 0.4994, 0.0513], ["Ga", 0.5002, 0.8343, 0.0516], ["Ga", 0.4989, 0.3326, 0.0519], ["Ga", 0.667, 0.6657, 0.0508], ["Ga", 0.8337, 0.9996, 0.0508], ["Ga", 0.6666, 0.1657, 0.0525], ["Ga", 0.8349, 0.5012, 0.0518], ["Ga", 0.0007, 0.8344, 0.0506], ["Ga", 0.9995, 0.3329, 0.0512], ["N", 0.0, 0.5, 0.0643], ["N", 0.1667, 0.8333, 0.0643], ["N", 0.0, 0.0, 0.0643], ["N", 0.1667, 0.3333, 0.0643], ["N", 0.3333, 0.6667, 0.0643], ["N", 0.3333, 0.1667, 0.0643], ["N", 0.5, 0.5, 0.0643], ["N", 0.6667, 0.8333, 0.0643], ["N", 0.5, 0.0, 0.0643], ["N", 0.6667, 0.3333, 0.0643], ["N", 0.8333, 0.6667, 0.0643], ["N", 0.8333, 0.1667, 0.0643], ["Ga", 0.0, 0.5, 0.1031], ["Ga", 0.1667, 0.8333, 0.1031], ["Ga", 0.0, 0.0, 0.1031], ["Ga", 0.1667, 0.3333, 0.1031], ["Ga", 0.3333, 0.6667, 0.1031], ["Ga", 0.3333, 0.1667, 0.1031], ["Ga", 0.5, 0.5, 0.1031], ["Ga", 0.6667, 0.8333, 0.1031], ["Ga", 0.5, 0.0, 0.1031], ["Ga", 0.6667, 0.3333, 0.1031], ["Ga", 0.8333, 0.6667, 0.1031], ["Ga", 0.8333, 0.1667, 0.1031], ["N", 0.1667, 0.6667, 0.1159], ["N", 0.3333, 1.0, 0.1159], ["N", 0.1667, 0.1667, 0.1159], ["N", 0.3333, 0.5, 0.1159], ["N", 0.5, 0.8333, 0.1159], ["N", 0.5, 0.3333, 0.1159], ["N", 0.6667, 0.6667, 0.1159], ["N", 0.8333, 1.0, 0.1159], ["N", 0.6667, 0.1667, 0.1159], ["N", 0.8333, 0.5, 0.1159], ["N", 0.0, 0.8333, 0.1159], ["N", 1.0, 0.3333, 0.1159], ["Ga", 0.1667, 0.6667, 0.1547], ["Ga", 0.3333, 1.0, 0.1547], ["Ga", 0.1667, 0.1667, 0.1547], ["Ga", 0.3333, 0.5, 0.1547], ["Ga", 0.5, 0.8333, 0.1547], ["Ga", 0.5, 0.3333, 0.1547], ["Ga", 0.6667, 0.6667, 0.1547], ["Ga", 0.8333, 1.0, 0.1547], ["Ga", 0.6667, 0.1667, 0.1547], ["Ga", 0.8333, 0.5, 0.1547], ["Ga", 0.0, 0.8333, 0.1547], ["Ga", 1.0, 0.3333, 0.1547], ["N", 0.0, 0.5, 0.1674], ["N", 0.1667, 0.8333, 0.1674], ["N", 0.0, 0.0, 0.1674], ["N", 0.1667, 0.3333, 0.1674], ["N", 0.3333, 0.6667, 0.1674], ["N", 0.3333, 0.1667, 0.1674], ["N", 0.5, 0.5, 0.1674], ["N", 0.6667, 0.8333, 0.1674], ["N", 0.5, 0.0, 0.1674], ["N", 0.6667, 0.3333, 0.1674], ["N", 0.8333, 0.6667, 0.1674], ["N", 0.8333, 0.1667, 0.1674], ["Ga", 0.0, 0.5, 0.2063], ["Ga", 0.1667, 0.8333, 0.2063], ["Ga", 0.0, 0.0, 0.2063], ["Ga", 0.1667, 0.3333, 0.2063], ["Ga", 0.3333, 0.6667, 0.2063], ["Ga", 0.3333, 0.1667, 0.2063], ["Ga", 0.5, 0.5, 0.2063], ["Ga", 0.6667, 0.8333, 0.2063], ["Ga", 0.5, 0.0, 0.2063], ["Ga", 0.6667, 0.3333, 0.2063], ["Ga", 0.8333, 0.6667, 0.2063], ["Ga", 0.8333, 0.1667, 0.2063], ["N", 0.1667, 0.6667, 0.219], ["N", 0.3333, 1.0, 0.219], ["N", 0.1667, 0.1667, 0.219], ["N", 0.3333, 0.5, 0.219], ["N", 0.5, 0.8333, 0.219], ["N", 0.5, 0.3333, 0.219], ["N", 0.6667, 0.6667, 0.219], ["N", 0.8333, 1.0, 0.219], ["N", 0.6667, 0.1667, 0.219], ["N", 0.8333, 0.5, 0.219], ["N", 0.0, 0.8333, 0.219], ["N", 1.0, 0.3333, 0.219], ["H", 0.3333, 1.0, 0.2393], ["H", 0.1667, 0.1667, 0.2393], ["H", 0.3333, 0.5, 0.2393], ["H", 0.5, 0.8333, 0.2393], ["H", 0.6667, 0.6667, 0.2393], ["H", 0.6667, 0.1667, 0.2393], ["H", 0.8333, 0.5, 0.2393], ["H", 0.0, 0.8333, 0.2393], ["H", 1.0, 0.3333, 0.2393], ["O", 0.695, 0.9842, 0.8563], ["O", 0.9136, 0.7218, 0.6994], ["O", 0.3604, 0.9306, 0.7754], ["O", 0.0335, 0.5073, 0.9607], ["Be", 0.1811, 0.1729, 0.9528], ["Be", 0.2028, 0.9969, 0.8375], ["Be", 0.1715, 0.6511, 0.9615], ["O", 0.3023, 0.0596, 0.7031], ["Ca", 0.5951, 0.0934, 0.7737], ["Ca", 0.333, 0.4986, 0.6181], ["Be", 0.992, 0.6597, 0.759], ["Ca", 0.6584, 0.1859, 0.6123], ["Ca", 0.8237, 0.9931, 0.6207], ["Ca", 0.9848, 0.2926, 0.9395], ["Be", 0.5763, 0.9575, 0.653], ["O", 0.04, 0.6349, 0.7874], ["Ca", 0.4629, 0.7578, 0.6883], ["Ca", 0.9779, 0.7873, 0.8597], ["O", 0.6514, 0.2291, 0.9245], ["Ca", 0.8981, 0.2698, 0.6584], ["Ca", 0.6933, 0.4909, 0.8565], ["O", 0.5282, 0.5335, 0.5935], ["O", 0.9957, 0.1201, 0.6508], ["Be", 0.5846, 0.7094, 0.6469], ["Be", 0.5135, 0.824, 0.5953], ["Ca", 0.1711, 0.809, 0.6812], ["Ca", 0.788, 0.1986, 0.829], ["O", 0.4295, 0.6177, 0.6539], ["O", 0.1625, 0.3071, 0.9639], ["O", 0.2404, 0.1392, 0.7488], ["Ca", 0.779, 0.4577, 0.7934], ["Ca", 0.1444, 0.488, 0.7089], ["O", 0.9906, 0.2281, 0.8385], ["Be", 0.665, 0.183, 0.9542], ["O", 0.8199, 0.2819, 0.7862], ["O", 0.5759, 0.1112, 0.7281], ["Ca", 0.3289, 0.4546, 0.9363], ["O", 0.7479, 0.7266, 0.8665], ["O", 0.4874, 0.6737, 0.9213], ["O", 0.0698, 0.6701, 0.6475], ["Ca", 0.6875, 0.5828, 0.7308], ["Be", 0.5169, 0.3818, 0.7874], ["Ca", 0.036, 0.8572, 0.9391], ["O", 0.552, 0.2679, 0.7808], ["Ca", 0.8471, 0.3317, 0.7385], ["Be", 0.0053, 0.3291, 0.595], ["O", 0.0388, 0.984, 0.7106], ["Ca", 0.1767, 0.1591, 0.6169], ["O", 0.5054, 0.4691, 0.7644], ["Ca", 0.9116, 0.0551, 0.8694], ["O", 0.7381, 0.56, 0.9054], ["O", 0.694, 0.3746, 0.5916], ["O", 0.2684, 0.7221, 0.7078], ["Be", 0.4821, 0.7267, 0.9489], ["O", 0.6838, 0.1097, 0.6517], ["O", 0.6228, 0.6978, 0.7021], ["O", 0.5495, 0.4345, 0.8171], ["O", 0.1252, 0.838, 0.8237], ["Ca", 0.3382, 0.8405, 0.8149], ["Ca", 0.2555, 0.3552, 0.7525], ["Ca", 0.6634, 0.1326, 0.8873], ["Be", 0.9994, 0.8325, 0.7202], ["O", 0.6801, 0.6587, 0.6354], ["Ca", 0.8065, 0.9832, 0.9382], ["O", 0.2846, 0.1279, 0.9663], ["O", 0.8593, 0.1884, 0.595], ["O", 0.5678, 0.0178, 0.8158], ["O", 0.8482, 0.8333, 0.9141], ["O", 0.857, 0.6656, 0.9622], ["O", 0.9932, 0.977, 0.594], ["O", 0.831, 0.6998, 0.5919], ["O", 0.495, 0.4689, 0.9622], ["Ca", 0.55, 0.162, 0.6845], ["Be", 0.7749, 0.7072, 0.8952], ["O", 0.3305, 0.0042, 0.8567], ["O", 0.3393, 0.3115, 0.6466], ["Ca", 0.2619, 0.7902, 0.6221], ["O", 0.0727, 0.3967, 0.7481], ["O", 0.9189, 0.3767, 0.6953], ["O", 0.2564, 0.2345, 0.9231], ["O", 0.2659, 0.1124, 0.8155], ["O", 0.5189, 0.0461, 0.9639], ["Be", 0.5887, 0.9187, 0.8339], ["Ca", 0.1833, 0.9709, 0.7803], ["Ca", 0.4724, 0.5819, 0.8052], ["O", 0.1769, 0.7937, 0.9629], ["Ca", 0.4793, 0.263, 0.9447], ["O", 0.5174, 0.9665, 0.5941], ["Ca", 0.3696, 0.9031, 0.9343], ["Ca", 0.1767, 0.1872, 0.6804], ["Ca", 0.4727, 0.25, 0.7374], ["O", 0.4526, 0.9113, 0.8929], ["Ca", 0.4885, 0.1811, 0.8258], ["Be", 0.6731, 0.6717, 0.604], ["O", 0.6695, 0.2781, 0.8543], ["O", 0.8465, 0.5372, 0.7511], ["Ca", 0.1836, 0.2505, 0.8258], ["Ca", 0.8227, 0.8516, 0.6831], ["Ca", 0.8182, 0.4703, 0.9371], ["O", 0.3627, 0.693, 0.5944], ["Ca", 0.8917, 0.5514, 0.6169], ["O", 0.4211, 0.9076, 0.6594], ["Be", 0.9829, 0.8321, 0.5951], ["Ca", 0.0566, 0.4282, 0.7901], ["Ca", 0.2468, 0.1074, 0.8883], ["O", 0.2719, 0.3783, 0.7058], ["O", 0.6237, 0.8078, 0.9635], ["O", 0.329, 0.671, 0.9618], ["Ca", 0.4674, 0.4712, 0.6815], ["O", 0.8733, 0.1447, 0.9068], ["O", 0.0138, 0.4719, 0.5934], ["O", 0.0137, 0.0297, 0.9603], ["O", 0.256, 0.4282, 0.7974], ["O", 0.8011, 0.1637, 0.9636], ["Ca", 0.5414, 0.3779, 0.6212], ["O", 0.6511, 0.8136, 0.5933], ["O", 0.0925, 0.0209, 0.8568], ["Ca", 0.3393, 0.909, 0.733], ["O", 0.2126, 0.906, 0.9042], ["O", 0.7367, 0.3769, 0.6443], ["O", 0.6795, 0.3282, 0.968], ["Ca", 0.5523, 0.7779, 0.8776], ["O", 0.6496, 0.8667, 0.6536], ["O", 0.4802, 0.7575, 0.8326], ["O", 0.0672, 0.8076, 0.745], ["O", 0.6047, 0.3913, 0.7025], ["O", 0.8906, 0.5991, 0.8313], ["O", 0.1448, 0.3241, 0.5939], ["Be", 0.3308, 0.9254, 0.8823], ["Ca", 0.8279, 0.5077, 0.6809], ["Be", 0.0181, 0.6889, 0.814], ["O", 0.1122, 0.8124, 0.5931], ["Ca", 0.6737, 0.6511, 0.9415], ["Be", 0.1897, 0.0584, 0.7229], ["O", 0.3665, 0.1875, 0.5955]]}, "structure_after_r2scan": {"lattice_angstrom": [[9.567, 5.524, 0.0], [-9.567, 5.524, 0.0], [0.0, 0.0, 50.36]], "sites_fractional": [["Ga", 0.0025, 0.5001, 0.5575], ["Ga", 0.1618, 0.8323, 0.5575], ["Ga", 0.9999, 0.0013, 0.5567], ["Ga", 0.1662, 0.3306, 0.5568], ["Ga", 0.3329, 0.6666, 0.557], ["Ga", 0.3394, 0.17, 0.5596], ["Ga", 0.5049, 0.5023, 0.5585], ["Ga", 0.6663, 0.8309, 0.5549], ["Ga", 0.4993, 0.9968, 0.5573], ["Ga", 0.6683, 0.3397, 0.5565], ["Ga", 0.8304, 0.6669, 0.555], ["Ga", 0.8312, 0.1667, 0.5576], ["N", 0.1673, 0.6676, 0.5449], ["N", 0.3325, 0.9989, 0.5458], ["N", 0.1688, 0.1658, 0.5451], ["N", 0.3341, 0.499, 0.5457], ["N", 0.4993, 0.8317, 0.5433], ["N", 0.5001, 0.3362, 0.5441], ["N", 0.6652, 0.6655, 0.543], ["N", 0.833, 0.0017, 0.5448], ["N", 0.6655, 0.1671, 0.5451], ["N", 0.8393, 0.5044, 0.5441], ["N", 0.9984, 0.8351, 0.5434], ["N", 0.9993, 0.3315, 0.5442], ["Ga", 0.1666, 0.6669, 0.5059], ["Ga", 0.3332, 0.0003, 0.5064], ["Ga", 0.1676, 0.1666, 0.5061], ["Ga", 0.334, 0.4999, 0.5062], ["Ga", 0.4995, 0.8333, 0.5052], ["Ga", 0.4995, 0.3337, 0.5059], ["Ga", 0.6659, 0.6658, 0.5049], ["Ga", 0.8337, 0.0008, 0.5056], ["Ga", 0.6665, 0.1666, 0.506], ["Ga", 0.8345, 0.5006, 0.5055], ["Ga", 0.0001, 0.8337, 0.5052], ["Ga", 0.9998, 0.3331, 0.5056], ["N", 0.0, 0.5, 0.4929], ["N", 0.1667, 0.8333, 0.4929], ["N", 0.0, 0.0, 0.4929], ["N", 0.1667, 0.3333, 0.4929], ["N", 0.3333, 0.6667, 0.4929], ["N", 0.3333, 0.1667, 0.4929], ["N", 0.5, 0.5, 0.4929], ["N", 0.6667, 0.8333, 0.4929], ["N", 0.5, 0.0, 0.4929], ["N", 0.6667, 0.3333, 0.4929], ["N", 0.8333, 0.6667, 0.4929], ["N", 0.8333, 0.1667, 0.4929], ["Ga", 0.0, 0.5, 0.454], ["Ga", 0.1667, 0.8333, 0.454], ["Ga", 0.0, 0.0, 0.454], ["Ga", 0.1667, 0.3333, 0.454], ["Ga", 0.3333, 0.6667, 0.454], ["Ga", 0.3333, 0.1667, 0.454], ["Ga", 0.5, 0.5, 0.454], ["Ga", 0.6667, 0.8333, 0.454], ["Ga", 0.5, 0.0, 0.454], ["Ga", 0.6667, 0.3333, 0.454], ["Ga", 0.8333, 0.6667, 0.454], ["Ga", 0.8333, 0.1667, 0.454], ["N", 0.1667, 0.6667, 0.4413], ["N", 0.3333, 1.0, 0.4413], ["N", 0.1667, 0.1667, 0.4413], ["N", 0.3333, 0.5, 0.4413], ["N", 0.5, 0.8333, 0.4413], ["N", 0.5, 0.3333, 0.4413], ["N", 0.6667, 0.6667, 0.4413], ["N", 0.8333, 1.0, 0.4413], ["N", 0.6667, 0.1667, 0.4413], ["N", 0.8333, 0.5, 0.4413], ["N", 0.0, 0.8333, 0.4413], ["N", 1.0, 0.3333, 0.4413], ["Ga", 0.1667, 0.6667, 0.4024], ["Ga", 0.3333, 1.0, 0.4024], ["Ga", 0.1667, 0.1667, 0.4024], ["Ga", 0.3333, 0.5, 0.4024], ["Ga", 0.5, 0.8333, 0.4024], ["Ga", 0.5, 0.3333, 0.4024], ["Ga", 0.6667, 0.6667, 0.4024], ["Ga", 0.8333, 1.0, 0.4024], ["Ga", 0.6667, 0.1667, 0.4024], ["Ga", 0.8333, 0.5, 0.4024], ["Ga", 0.0, 0.8333, 0.4024], ["Ga", 1.0, 0.3333, 0.4024], ["N", 0.0, 0.5, 0.3897], ["N", 0.1667, 0.8333, 0.3897], ["N", 0.0, 0.0, 0.3897], ["N", 0.1667, 0.3333, 0.3897], ["N", 0.3333, 0.6667, 0.3897], ["N", 0.3333, 0.1667, 0.3897], ["N", 0.5, 0.5, 0.3897], ["N", 0.6667, 0.8333, 0.3897], ["N", 0.5, 0.0, 0.3897], ["N", 0.6667, 0.3333, 0.3897], ["N", 0.8333, 0.6667, 0.3897], ["N", 0.8333, 0.1667, 0.3897], ["Ga", 0.0, 0.5, 0.3509], ["Ga", 0.1667, 0.8333, 0.3509], ["Ga", 0.0, 0.0, 0.3509], ["Ga", 0.1667, 0.3333, 0.3509], ["Ga", 0.3333, 0.6667, 0.3509], ["Ga", 0.3333, 0.1667, 0.3509], ["Ga", 0.5, 0.5, 0.3509], ["Ga", 0.6667, 0.8333, 0.3509], ["Ga", 0.5, 0.0, 0.3509], ["Ga", 0.6667, 0.3333, 0.3509], ["Ga", 0.8333, 0.6667, 0.3509], ["Ga", 0.8333, 0.1667, 0.3509], ["N", 0.1667, 0.6667, 0.3381], ["N", 0.3333, 1.0, 0.3381], ["N", 0.1667, 0.1667, 0.3381], ["N", 0.3333, 0.5, 0.3381], ["N", 0.5, 0.8333, 0.3381], ["N", 0.5, 0.3333, 0.3381], ["N", 0.6667, 0.6667, 0.3381], ["N", 0.8333, 1.0, 0.3381], ["N", 0.6667, 0.1667, 0.3381], ["N", 0.8333, 0.5, 0.3381], ["N", 0.0, 0.8333, 0.3381], ["N", 1.0, 0.3333, 0.3381], ["H", 0.3333, 1.0, 0.3179], ["H", 0.1667, 0.1667, 0.3179], ["H", 0.3333, 0.5, 0.3179], ["H", 0.5, 0.8333, 0.3179], ["H", 0.6667, 0.6667, 0.3179], ["H", 0.6667, 0.1667, 0.3179], ["H", 0.8333, 0.5, 0.3179], ["H", 0.0, 0.8333, 0.3179], ["H", 1.0, 0.3333, 0.3179], ["Ga", 0.0011, 0.4978, 0.9994], ["Ga", 0.1706, 0.8349, 0.9994], ["Ga", 0.0037, 0.0087, 0.9972], ["Ga", 0.1674, 0.3316, 0.0008], ["Ga", 0.3373, 0.6679, 0.002], ["Ga", 0.3299, 0.1625, 0.9996], ["Ga", 0.4984, 0.4944, 0.9996], ["Ga", 0.6629, 0.8333, 0.001], ["Ga", 0.5022, 0.0016, 0.0014], ["Ga", 0.6657, 0.3315, 0.0017], ["Ga", 0.84, 0.6688, 0.9996], ["Ga", 0.8252, 0.1653, 0.9991], ["N", 0.1666, 0.6649, 0.0126], ["N", 0.333, 0.9987, 0.013], ["N", 0.166, 0.166, 0.0134], ["N", 0.3345, 0.5001, 0.0128], ["N", 0.499, 0.8333, 0.0142], ["N", 0.4973, 0.3297, 0.013], ["N", 0.6683, 0.6654, 0.0118], ["N", 0.8337, 0.0009, 0.0113], ["N", 0.6669, 0.1674, 0.0147], ["N", 0.8371, 0.5009, 0.0125], ["N", 0.0048, 0.8403, 0.0112], ["N", 0.9979, 0.3311, 0.0119], ["Ga", 0.1663, 0.6665, 0.0515], ["Ga", 0.3332, 0.0001, 0.0515], ["Ga", 0.1663, 0.1659, 0.0515], ["Ga", 0.3337, 0.4997, 0.0516], ["Ga", 0.5, 0.8338, 0.0523], ["Ga", 0.4991, 0.3324, 0.0515], ["Ga", 0.6669, 0.6662, 0.051], ["Ga", 0.8343, 0.0008, 0.0507], ["Ga", 0.6671, 0.1668, 0.0523], ["Ga", 0.8341, 0.5003, 0.0514], ["Ga", 0.0011, 0.8354, 0.0506], ["Ga", 0.9992, 0.3328, 0.0511], ["N", 0.0, 0.5, 0.0643], ["N", 0.1667, 0.8333, 0.0643], ["N", 0.0, 0.0, 0.0643], ["N", 0.1667, 0.3333, 0.0643], ["N", 0.3333, 0.6667, 0.0643], ["N", 0.3333, 0.1667, 0.0643], ["N", 0.5, 0.5, 0.0643], ["N", 0.6667, 0.8333, 0.0643], ["N", 0.5, 0.0, 0.0643], ["N", 0.6667, 0.3333, 0.0643], ["N", 0.8333, 0.6667, 0.0643], ["N", 0.8333, 0.1667, 0.0643], ["Ga", 0.0, 0.5, 0.1031], ["Ga", 0.1667, 0.8333, 0.1031], ["Ga", 0.0, 0.0, 0.1031], ["Ga", 0.1667, 0.3333, 0.1031], ["Ga", 0.3333, 0.6667, 0.1031], ["Ga", 0.3333, 0.1667, 0.1031], ["Ga", 0.5, 0.5, 0.1031], ["Ga", 0.6667, 0.8333, 0.1031], ["Ga", 0.5, 0.0, 0.1031], ["Ga", 0.6667, 0.3333, 0.1031], ["Ga", 0.8333, 0.6667, 0.1031], ["Ga", 0.8333, 0.1667, 0.1031], ["N", 0.1667, 0.6667, 0.1159], ["N", 0.3333, 1.0, 0.1159], ["N", 0.1667, 0.1667, 0.1159], ["N", 0.3333, 0.5, 0.1159], ["N", 0.5, 0.8333, 0.1159], ["N", 0.5, 0.3333, 0.1159], ["N", 0.6667, 0.6667, 0.1159], ["N", 0.8333, 1.0, 0.1159], ["N", 0.6667, 0.1667, 0.1159], ["N", 0.8333, 0.5, 0.1159], ["N", 0.0, 0.8333, 0.1159], ["N", 1.0, 0.3333, 0.1159], ["Ga", 0.1667, 0.6667, 0.1547], ["Ga", 0.3333, 1.0, 0.1547], ["Ga", 0.1667, 0.1667, 0.1547], ["Ga", 0.3333, 0.5, 0.1547], ["Ga", 0.5, 0.8333, 0.1547], ["Ga", 0.5, 0.3333, 0.1547], ["Ga", 0.6667, 0.6667, 0.1547], ["Ga", 0.8333, 1.0, 0.1547], ["Ga", 0.6667, 0.1667, 0.1547], ["Ga", 0.8333, 0.5, 0.1547], ["Ga", 0.0, 0.8333, 0.1547], ["Ga", 1.0, 0.3333, 0.1547], ["N", 0.0, 0.5, 0.1674], ["N", 0.1667, 0.8333, 0.1674], ["N", 0.0, 0.0, 0.1674], ["N", 0.1667, 0.3333, 0.1674], ["N", 0.3333, 0.6667, 0.1674], ["N", 0.3333, 0.1667, 0.1674], ["N", 0.5, 0.5, 0.1674], ["N", 0.6667, 0.8333, 0.1674], ["N", 0.5, 0.0, 0.1674], ["N", 0.6667, 0.3333, 0.1674], ["N", 0.8333, 0.6667, 0.1674], ["N", 0.8333, 0.1667, 0.1674], ["Ga", 0.0, 0.5, 0.2063], ["Ga", 0.1667, 0.8333, 0.2063], ["Ga", 0.0, 0.0, 0.2063], ["Ga", 0.1667, 0.3333, 0.2063], ["Ga", 0.3333, 0.6667, 0.2063], ["Ga", 0.3333, 0.1667, 0.2063], ["Ga", 0.5, 0.5, 0.2063], ["Ga", 0.6667, 0.8333, 0.2063], ["Ga", 0.5, 0.0, 0.2063], ["Ga", 0.6667, 0.3333, 0.2063], ["Ga", 0.8333, 0.6667, 0.2063], ["Ga", 0.8333, 0.1667, 0.2063], ["N", 0.1667, 0.6667, 0.219], ["N", 0.3333, 1.0, 0.219], ["N", 0.1667, 0.1667, 0.219], ["N", 0.3333, 0.5, 0.219], ["N", 0.5, 0.8333, 0.219], ["N", 0.5, 0.3333, 0.219], ["N", 0.6667, 0.6667, 0.219], ["N", 0.8333, 1.0, 0.219], ["N", 0.6667, 0.1667, 0.219], ["N", 0.8333, 0.5, 0.219], ["N", 0.0, 0.8333, 0.219], ["N", 1.0, 0.3333, 0.219], ["H", 0.3333, 1.0, 0.2393], ["H", 0.1667, 0.1667, 0.2393], ["H", 0.3333, 0.5, 0.2393], ["H", 0.5, 0.8333, 0.2393], ["H", 0.6667, 0.6667, 0.2393], ["H", 0.6667, 0.1667, 0.2393], ["H", 0.8333, 0.5, 0.2393], ["H", 0.0, 0.8333, 0.2393], ["H", 1.0, 0.3333, 0.2393], ["O", 0.6994, 0.9986, 0.8552], ["O", 0.8849, 0.7267, 0.701], ["O", 0.3364, 0.9347, 0.7785], ["O", 0.0395, 0.5181, 0.9608], ["Be", 0.1902, 0.1898, 0.952], ["Be", 0.166, 0.0048, 0.8377], ["Be", 0.179, 0.6645, 0.9615], ["O", 0.2883, 0.0593, 0.7031], ["Ca", 0.5698, 0.101, 0.7766], ["Ca", 0.3326, 0.496, 0.6168], ["Be", 0.9738, 0.6666, 0.7587], ["Ca", 0.6533, 0.1821, 0.613], ["Ca", 0.8132, 0.9767, 0.6202], ["Ca", 0.9908, 0.2996, 0.9408], ["Be", 0.531, 0.9574, 0.6523], ["O", 0.0101, 0.6408, 0.7881], ["Ca", 0.4393, 0.7545, 0.6868], ["Ca", 0.9022, 0.8128, 0.8531], ["O", 0.5781, 0.1691, 0.925], ["Ca", 0.8486, 0.2422, 0.6624], ["Ca", 0.6534, 0.4871, 0.8552], ["O", 0.533, 0.5349, 0.595], ["O", 0.9671, 0.1106, 0.6524], ["Be", 0.5794, 0.7311, 0.6458], ["Be", 0.5077, 0.8252, 0.5955], ["Ca", 0.1709, 0.8261, 0.68], ["Ca", 0.7707, 0.2189, 0.8282], ["O", 0.4279, 0.6206, 0.6515], ["O", 0.1691, 0.3172, 0.9646], ["O", 0.2288, 0.1494, 0.7482], ["Ca", 0.7551, 0.4701, 0.79], ["Ca", 0.1193, 0.4972, 0.7097], ["O", 0.996, 0.2856, 0.8343], ["Be", 0.6401, 0.1647, 0.954], ["O", 0.7959, 0.2918, 0.7859], ["O", 0.5592, 0.1299, 0.7319], ["Ca", 0.33, 0.4812, 0.9376], ["O", 0.6883, 0.6934, 0.8708], ["O", 0.4919, 0.7013, 0.9226], ["O", 0.0376, 0.6626, 0.6498], ["Ca", 0.6803, 0.5993, 0.7291], ["Be", 0.4859, 0.3864, 0.7919], ["Ca", 0.0322, 0.8599, 0.9389], ["O", 0.5265, 0.2754, 0.7859], ["Ca", 0.823, 0.3293, 0.7388], ["Be", 0.0005, 0.3282, 0.596], ["O", 0.0285, 0.9929, 0.7099], ["Ca", 0.1659, 0.1562, 0.6176], ["O", 0.5097, 0.4868, 0.768], ["Ca", 0.9243, 0.1282, 0.8671], ["O", 0.6958, 0.5356, 0.9112], ["O", 0.6825, 0.3643, 0.5916], ["O", 0.2553, 0.7325, 0.7086], ["Be", 0.487, 0.7542, 0.9503], ["O", 0.6207, 0.1129, 0.6558], ["O", 0.6042, 0.7064, 0.7005], ["O", 0.4767, 0.4216, 0.8221], ["O", 0.0828, 0.8479, 0.8237], ["Ca", 0.3153, 0.8537, 0.8192], ["Ca", 0.232, 0.3628, 0.7515], ["Ca", 0.6381, 0.1301, 0.8865], ["Be", 0.9831, 0.8409, 0.72], ["O", 0.7021, 0.7152, 0.6353], ["Ca", 0.8028, 0.9891, 0.9363], ["O", 0.3007, 0.1475, 0.9637], ["O", 0.8546, 0.1873, 0.5954], ["O", 0.547, 0.0336, 0.8191], ["O", 0.836, 0.8189, 0.9143], ["O", 0.8581, 0.67, 0.9633], ["O", 0.99, 0.9743, 0.5939], ["O", 0.8262, 0.6986, 0.5918], ["O", 0.4906, 0.4809, 0.9632], ["Ca", 0.524, 0.1804, 0.6886], ["Be", 0.7407, 0.6821, 0.8982], ["O", 0.2935, 0.0053, 0.8565], ["O", 0.3249, 0.3107, 0.647], ["Ca", 0.2255, 0.7502, 0.6224], ["O", 0.0488, 0.3967, 0.7483], ["O", 0.8953, 0.3749, 0.6958], ["O", 0.2519, 0.2574, 0.9219], ["O", 0.2346, 0.1202, 0.8156], ["O", 0.5242, 0.0178, 0.9662], ["Be", 0.578, 0.9332, 0.8347], ["Ca", 0.1608, 0.9798, 0.7808], ["Ca", 0.4577, 0.6023, 0.804], ["O", 0.1803, 0.8043, 0.9628], ["Ca", 0.4857, 0.2999, 0.9387], ["O", 0.5189, 0.9701, 0.5934], ["Ca", 0.3776, 0.9492, 0.9331], ["Ca", 0.1532, 0.1942, 0.6811], ["Ca", 0.4648, 0.2715, 0.7416], ["O", 0.4285, 0.9118, 0.8892], ["Ca", 0.456, 0.1838, 0.8284], ["Be", 0.6746, 0.6824, 0.6043], ["O", 0.6485, 0.2847, 0.8551], ["O", 0.8335, 0.5425, 0.7488], ["Ca", 0.1965, 0.2917, 0.8246], ["Ca", 0.8084, 0.8572, 0.6812], ["Ca", 0.825, 0.4858, 0.9403], ["O", 0.3588, 0.6922, 0.5939], ["Ca", 0.877, 0.5442, 0.6164], ["O", 0.3715, 0.8778, 0.6562], ["Be", 0.9784, 0.8288, 0.5951], ["Ca", 0.0372, 0.4359, 0.791], ["Ca", 0.2133, 0.107, 0.8892], ["O", 0.2508, 0.3931, 0.705], ["O", 0.631, 0.8227, 0.9648], ["O", 0.331, 0.6761, 0.9634], ["Ca", 0.4502, 0.4767, 0.6818], ["O", 0.8667, 0.1665, 0.9069], ["O", 0.0126, 0.4738, 0.594], ["O", 0.0173, 0.0385, 0.9596], ["O", 0.2457, 0.4506, 0.794], ["O", 0.8003, 0.1702, 0.9626], ["Ca", 0.5256, 0.3617, 0.6213], ["O", 0.6436, 0.8126, 0.5919], ["O", 0.0619, 0.0397, 0.8569], ["Ca", 0.3197, 0.9133, 0.7355], ["O", 0.2009, 0.9198, 0.9055], ["O", 0.7271, 0.3833, 0.6444], ["O", 0.6666, 0.3196, 0.9656], ["Ca", 0.5381, 0.7829, 0.878], ["O", 0.6225, 0.885, 0.6517], ["O", 0.47, 0.7734, 0.8325], ["O", 0.0513, 0.8163, 0.745], ["O", 0.583, 0.4012, 0.7038], ["O", 0.8354, 0.618, 0.8271], ["O", 0.1388, 0.3216, 0.594], ["Be", 0.304, 0.9297, 0.8821], ["Ca", 0.8283, 0.5229, 0.6798], ["Be", 0.9792, 0.7004, 0.8133], ["O", 0.1055, 0.8066, 0.593], ["Ca", 0.6717, 0.6633, 0.9453], ["Be", 0.179, 0.0647, 0.7225], ["O", 0.3533, 0.1903, 0.5952]]}, "definitions": "The barrier for holes is the channel's valence edge less the insulator's, and that for electrons is the insulator's conduction edge less the channel's. By our own rule, the glass's valence edge passes over one filled level for every 20 anions, which in oxides usually puts it 0.2 to 0.7 eV under the highest, and with nitrogen can put it further. Its conduction edge passes over up to as many empty levels that are spread over fewer than ten atoms.", "run_times": ["r²SCAN and HSE06 on the channel's crystal (4 atoms): 11 s on 16 vCPUs (Intel Xeon).", "melt, quench and vibrations of the glass with PET-MAD, 6 runs (120 atoms): 2,843 to 2,996 s each on 4 vCPUs (AMD EPYC).", "r²SCAN relaxation of the glass in the DFT code, 6 runs (120 atoms): 212 to 1,113 s each on 16 vCPUs (AMD EPYC, Intel Xeon).", "levels of the glass in the DFT code, once with HSE06 and twice with dielectric-dependent PBE0, 6 runs (120 atoms): 263 to 553 s each on 16 vCPUs (AMD EPYC, Intel Xeon).", "melt and quench of the insulator on the channel with PET-MAD, 10 runs (303 atoms): 1,235 to 3,299 s each on 16 vCPUs (AMD EPYC).", "r²SCAN relaxation of the stack in the DFT code, 10 runs (393 atoms): 587 to 1,064 s each on 16 vCPUs (AMD EPYC, Intel Xeon)."]}